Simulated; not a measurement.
{"formula": "Cs2Ce2ScS6", "space_group": "C2/m", "property": "magnetic ground state among collinear orders", "method": {"name": "r²SCAN+rVV10", "program": "dft", "known_error": "On compounds of Ce, Yb and the actinides in our tests, it told rightly whether a magnet has a net moment or is an antiferromagnet in 29 of 41, and gave moments to 30 of 43 that have no magnetic order. Its competing phases and elements may have used any of our builds. Put on one zero, their energies agreed within 0.13 meV per atom in nine of ten, but about one magnetic run in fifty ended in another state."}, "notes": ["The moments are spins alone, and a site's is that within a sphere whose radius is about 0.4 of its atom's shortest bond.", "The polarisation is averaged over about 0.1 eV.", "r²SCAN leaves the 4f electron of trivalent Ce at the Fermi level, which can make an insulator a metal. A partly filled 4f shell has several states in r²SCAN, and a calculation can end in one that is up to 0.1 eV per atom above the lowest.", "r²SCAN+rVV10 can give a metal moments that are too large, or that the real one lacks, and can choose the wrong order.", "The moment on Ce is the spin alone, without the orbital moment, which opposes the spin and is usually larger."], "caution": "Some of these results are doubtful; see the notes after them.", "values": {"magnetic_order": "ferromagnetic", "kind_of_order_is_decided_in_this_method": false, "net_moment_μB_per_formula_unit": 1.0, "magnetisation_T": 0.034, "site_moments_μB": {"Ce": 0.56}, "spin_polarisation_at_fermi_level_percent": 100, "whole_band_gap_of_the_insulating_spin_eV": 2.34, "list_of_orders": [{"order": "spins opposed in none of the Ce–Ce pairs at 4.00 Å, none at 4.03 Å and half at 8.45 Å", "energy_meV_per_magnetic_atom": -0.5}, {"order": "parallel spins", "energy_meV_per_magnetic_atom": 0}, {"order": "spins opposed in none of the Ce–Ce pairs at 4.00 Å, half at 4.03 Å and half at 8.45 Å", "energy_meV_per_magnetic_atom": 1.2}, {"order": "spins opposed in all of the Ce–Ce pairs at 4.00 Å, none at 4.03 Å and all at 8.45 Å", "energy_meV_per_magnetic_atom": 1.6}]}, "structure": {"cell": {"a": 6.984, "b": 12.01, "c": 8.465, "beta": 106.11}, "sites": [["Cs", "4g", 0, 0.1684, 0], ["Ce", "4h", 0, 0.3336, 0.5], ["Sc", "2c", 0, 0, 0.5], ["S", "4i", 0.2547, 0, 0.324], ["S", "8j", 0.2186, 0.1588, 0.6771]], "relaxed_in": "r²SCAN+rVV10", "starting_structure": "a calculated one from the Alexandria database"}, "ground_state": {"method": "r²SCAN+rVV10", "program": "dft", "energy_above_hull_meV_per_atom": 24}, "notes_on_the_results": {"notes": ["By their coarse meshes of k-points, the list's energies can be several meV off.", "The magnetic order is undecided, since the lowest states are too close to rank with confidence. One of them has opposed spins and no net moment, and the values are for another.", "No state is clearly lower than this one, of those found from 12 collinear starts. The list's distances and energies, per Ce, are from rougher runs with fewer k-points, on the structure relaxed from parallel spins. With the full k-points, and relaxed only where that promised a gain, the best other state lies 0.3 meV per Ce lower. That is so slight that parallel spins are shown by convention. The list leaves out further states, from +1.6 up.", "The ground state's Fermi level lies less than 0.1 eV above a gap of about 1.3 eV, with 1 electron between them for every 11 atoms, and less than 0.1 eV below a gap of about 0.6 eV, with 1 hole between them for every 11 atoms. It is a half-metal, with its gap in the minority spin."]}}